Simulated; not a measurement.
{"formula": "CrSn3Br2Cl6", "space_group": "C2/m", "property": "effective masses", "method": {"name": "r²SCAN+U+rVV10 without spin–orbit coupling or phonons, as the bare bands' conductivity masses, averaged over each edge's carriers at 300 K", "program": "The DFT code and BoltzTraP2 26.3.1", "known_error": "We have no test on magnets, whose masses depend strongly on the functional and the U."}, "notes": ["A carrier's mass is the harmonic mean over directions.", "The distance to the next band is the least at one k-point, among the states within 0.1 eV of the edge.", "The masses are averaged over magnetic domains.", "The moments are held in their order, which a real crystal may have lost at 300 K. Another order, even of nearly the same energy, can halve or double a heavy mass.", "Values are capped at 50 mₑ. A heavier mass is only rough, and the interpolation's noise can make it far too light.", "These masses can depend strongly on the U, and with the same U two codes differed by a quarter in one of our tests. Real carriers in such a crystal may hop as small polarons, which are left out.", "The remaining notes are on the crystal's structure and ground state.", "In our tests on five chlorides and bromides, the gap in r²SCAN with a U was up to 1.5 eV too narrow.", "r²SCAN+U+rVV10 can choose the wrong magnetic order, or give one to a crystal that really has none."], "caution": "Some of these results are doubtful; see the notes after them.", "structure": {"cell": {"a": 14.078, "b": 7.973, "c": 6.206, "beta": 93.27}, "sites": [["Cr", "2a", 0, 0, 0], ["Sn", "2d", 0, 0.5, 0.5], ["Sn", "4e", 0.25, 0.25, 0], ["Br", "4i", 0.3136, 0, 0.6893], ["Cl", "4i", 0.1446, 0, 0.2245], ["Cl", "8j", 0.072, 0.2357, 0.769]], "relaxed_in": "r²SCAN+U+rVV10 (U = 1 eV on Cr)", "starting_structure": "a calculated one from the Alexandria database"}, "values": {"electron_mass_mₑ": 1.6, "electron_masses_by_direction_mₑ": {"along b": 1.1, "at 16° from c": 1.6, "at 16° from the normal to the bc plane": 3.5}, "electron_density_of_states_mass_mₑ": 1.5, "effective_density_of_conduction_states_at_300_K_per_cm3": 4.8e+19, "distance_to_the_next_conduction_band_of_its_spin_eV": 0.69, "hole_mass_mₑ": 1.6, "hole_masses_by_direction_mₑ": {"along b": 0.87, "along c": 1.4, "normal to the bc plane": "over 50"}, "hole_density_of_states_mass_mₑ": 2.8, "effective_density_of_valence_states_at_300_K_per_cm3": 1.1e+20, "distance_to_the_next_valence_band_of_its_spin_eV": 0.66}, "ground_state": {"method": "r²SCAN+U+rVV10", "program": "dft", "energy_above_hull_meV_per_atom": 89, "magnetic_order": "antiferromagnetic"}, "notes_on_the_results": {"notes": ["Holes: 0.87 mₑ along b, 1.45 along c and 150 normal to the bc plane, with a harmonic mean of 1.63. Their density-of-states mass, with all bands and valleys, is 2.76 mₑ. At the edge's own wavevector, the next band of its spin lies 0.77 eV lower. Among the states within 0.1 eV of the edge, that vertical distance falls to about 0.66 eV.", "The gap of these bands, 1.01 eV, is well under HSE06's, 2.31, but HSE06 can overstate the gaps of such compounds, so either may be the nearer.", "The magnetic cell is twice as large as the crystal's primitive cell. That folds the bands, so the next band can be the same one, brought from another wavevector."]}, "run_times": {"this_property": ["r²SCAN+U+rVV10 single point with band energies, 5 runs (24 atoms, 64 k-points, spin-polarised): from 34 s (bands at 42 k-points) to 97 s (bands at 320 k-points) on 16 vCPUs (AMD EPYC), summing to 5.9 min.", "BoltzTraP2, band interpolation and Boltzmann transport (24 atoms, 4 bands, 555 irreducible k-points): 5 s on 4 vCPUs (AMD EPYC).", "Together these used 95 vCPU-minutes."]}}